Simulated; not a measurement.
{"formula": "MgTa2Ni9", "space_group": "P4/mmm", "property": "plasma frequency and Fermi velocity", "method": {"name": "r²SCAN", "program": "The DFT code and BoltzTraP2 26.3.1", "known_error": "In our tests on 28 metals, its plasma frequencies missed the measured ones by 13% in the median and were mostly too high, most of all in the magnets Fe and FeSn, at 1.7 and 2.6 times the measured."}, "notes": ["BoltzTraP2 interpolated the bands from 889 irreducible k-points. The sums over the Fermi surface are at 300 K, without spin–orbit coupling. The plasma frequency is Drude's, unscreened. All electrons are taken to have one mean free path λ, which isn't calculated. Correlations that make electrons heavier are left out."], "structure": {"cell": {"a": 3.632, "c": 10.818}, "sites": [["Mg", "1a", 0, 0, 0], ["Ta", "2g", 0, 0, 0.3269], ["Ni", "1c", 0.5, 0.5, 0], ["Ni", "2e", 0, 0.5, 0.5], ["Ni", "2h", 0.5, 0.5, 0.3362], ["Ni", "4i", 0, 0.5, 0.1694]], "relaxed_in": "r²SCAN", "starting_structure": "a calculated one from the Alexandria database"}, "values": {"plasma_frequency_eV": 2.19, "rms_fermi_velocity_1e5_m_per_s": 4.45, "resistivity_times_mean_free_path_1e-16_ohm_m2": 52.4, "lowest_plasma_frequency_eV": 1.71, "highest_plasma_frequency_eV": 2.4, "resistivity_times_mean_free_path_along_best_axis_1e-16_ohm_m2": 44.9, "resistivity_times_mean_free_path_along_worst_axis_1e-16_ohm_m2": 78.1}, "ground_state": {"method": "r²SCAN", "program": "dft", "energy_above_hull_meV_per_atom": 6, "magnetic_order": "none"}, "notes_on_the_results": {"notes": ["The plasma frequency is 2.40 eV in the ab plane and 1.71 along c, with a root mean square of 2.19. On their own k-mesh, these sums have 0.11 states per eV and atom at the Fermi level.", "The resistivity times λ is 44.9 × 10⁻¹⁶ Ω m² in the ab plane and 78.1 along c, with a harmonic mean of 52.4."]}, "run_times": {"this_property": ["r²SCAN single point with band energies (12 atoms, 324 k-points, bands at 60 k-points): 21 s on 4 vCPUs (AMD EPYC).", "r²SCAN single point with band energies, 7 runs (12 atoms, 324 k-points): from 10 s (bands at 140 k-points) to 20 s (bands at 320 k-points) on 16 vCPUs (AMD EPYC), summing to 1.9 min.", "BoltzTraP2, band interpolation and Boltzmann transport, 4 runs (12 atoms, 8 bands): from 8 s (60 irreducible k-points) to 15 s (889 irreducible k-points) on 4 vCPUs (AMD EPYC), summing to 40 s.", "Together these used 34 vCPU-minutes."]}}